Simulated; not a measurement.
{"formula": "Tb2SiCl2", "space_group": "P-3m1", "property": "point defect", "of": {"defect": "interstitial Cl"}, "method": {"name": "HSE06 supercell at one k-point, with the atoms held where r²SCAN+rVV10 left them after a search in PBEsol, and corrected for its size", "program": "VASP 6.6.1, with our DFT code for the band gap and the permittivities, and pydefect 0.10.1 for the correction", "known_error": "This sort of defect wasn't checked systematically, but donors' levels deeper than 0.1 eV were 0.3 eV from measured ones on average, and anion vacancies' 0.5 eV; those tests had no host whose gap r²SCAN closes."}, "notes": ["Charges from +1 to −1 were calculated, in a supercell of 50 atoms whose images lie 10.7 Å apart. There, at one mean-value k-point, away from Γ, VASP relaxed nine defect structures with PBEsol, and then, with r²SCAN+rVV10, the best at each charge that the defect held. A relaxation stops, often at its first step in the second functional, once it is predicted to gain under 4 meV more in the first or 8 meV in the second, and that gain is counted. One that runs out of steps may have up to 50 meV left. The size correction (after Kumagai and Oba) uses a static permittivity of 6 to 36 by axis, from our DFT code's perturbation theory with r²SCAN. That functional gives this crystal next to no gap, so the permittivity is a rough one, from a coarse k-mesh that avoids the points of high symmetry.", "A shallow level's depth isn't the hybrid's own, since the model takes its mass and permittivity from the study in r²SCAN.", "The remaining notes are on the crystal's structure and ground state.", "Tb is calculated as trivalent, with its 4f electrons held in the core, so their moment and levels are left out. Its PAW file is pslibrary's, regenerated with an added f projector that was set by agreement with VASP."], "caution": "Some of these results are doubtful; see the notes after them.", "values": {"host_band_gap_eV": 0.19, "stable_charges": [0, -1], "transition_levels": [{"charges": "0/-1", "above_valence_band_eV": 0.03, "below_conduction_band_eV": 0.16, "kind": "shallow acceptor"}]}, "structure": {"cell": {"a": 4.056, "c": 9.167}, "sites": [["Tb", "2d", "1/3", "2/3", 0.1772], ["Si", "1a", 0, 0, 0], ["Cl", "2d", "1/3", "2/3", 0.6533]], "relaxed_in": "r²SCAN+rVV10", "starting_structure": "a calculated one from the Open Quantum Materials Database"}, "ground_state": {"method": "r²SCAN+rVV10", "program": "our DFT code", "energy_above_hull_meV_per_atom": 0, "magnetic_order_without_4f_moments": "none"}, "notes_on_the_results": {"notes": ["VASP then ran HSE06 on two of the defect's structures and on the perfect cell, with the atoms held. Those are the states that were stable in r²SCAN or might become so, and the hybrid hasn't tested any other charge. The valence-band top is the perfect cell's highest level, moved by r²SCAN's step from its k-point to the true top, and the gap of 0.2 eV is HSE06's by our DFT code. The 4f electrons of Tb are held in the core, so any band edge, level or trapping that they would bring is left out.", "As the Fermi level rises through the gap, the defect's charge goes from 0 to −1. (0/−1) is shallow: no deeper state of its hole was found, and a hydrogen-like model with a calculated band mass of 0.86 free-electron masses binds it by roughly 0.029 eV. No positive state was found to be stable in the gap.", "Counting from the valence-band top, the study from r²SCAN+rVV10's energies, in the same gap, has (0/−1) shallow, about 0.029 eV from the valence-band top by a hydrogen-like model.", "At a charge of −1, it has 3 Tb at 2.76 Å and 3 Cl at 2.89 Å.", "In HSE06 some of the charge is in a band at a charge of 0, so that state is left out.", "These further numbers aren't settled. A state at a charge of 0 isn't counted, since some of the charge is in a band. If it is counted, then by HSE06's own states, at 0 and −1, (0/−1) lies 0.09 eV inside the valence band. The energy of so spread a hole depends on the cell. At its one k-point, the perfect crystal's highest filled level lies 0.22 eV below the valence-band top, and the hole gains up to 0.10 eV by exchange with itself.", "Only its likeliest places were calculated, so a lower one may have been missed. With so narrow a gap in r²SCAN the bands are far from parabolic, so the band mass is rough, and so is a shallow level's depth. Only the nearest neighbours are listed, so longer bonds may be left out.", "In r²SCAN+rVV10 the crystal's bands meet or nearly do, so its step to the valence-band top is rough.", "The remaining notes are on the crystal's structure and ground state.", "The ground state's bands, in r²SCAN+rVV10, touch or overlap only slightly, and that functional can close a real gap."]}, "run_times": {"this_property": ["Our DFT code, r²SCAN single point, 2 runs (5 atoms): 5 s (72 k-points) and 11 s (882 k-points) on 4 vCPUs (Intel Xeon).", "Our DFT code, r²SCAN single point with band energies, 3 runs (5 atoms): from 5 s (196 k-points, bands at 4 k-points) to 18 s (450 k-points, bands at 207 k-points) on 4 vCPUs (Intel Xeon), summing to 30 s.", "Our DFT code, r²SCAN single point with band energies (5 atoms, 450 k-points, bands at 640 k-points): 15 s on 16 vCPUs (Intel Xeon).", "Our DFT code, HSE06 single point (5 atoms, 144 k-points): 20 s on 16 vCPUs (Intel Xeon).", "Our DFT code, HSE06 single point with band energies (5 atoms, 144 k-points, bands at 6 k-points): 51 s on 16 vCPUs (Intel Xeon).", "Our DFT code, r²SCAN DFPT permittivity and Born charges with their ground state (5 atoms, 81 k-points): 1.9 min on 4 vCPUs (Intel Xeon).", "Our DFT code, r²SCAN DFPT Γ-point phonons with their ground state (5 atoms, 81 k-points): 2.8 min on 4 vCPUs (Intel Xeon).", "pydefect, finite-size charge corrections, 10 runs: 2 to 3 s each on 4 vCPUs, summing to 28 s.", "Its runs, timed or not, include those on the perfect crystal, and the semilocal search for the defect's structures."]}}